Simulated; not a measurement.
{"formula": "Cu2MgSiTe3S", "space_group": "Cm", "property": "surface energy and band edges", "of": {"face": "(1 1 0)", "terminations": ["half a plane of Mg, with Te at 0.49 Å beneath it as cut", "half a plane of Mg, with Te at 0.94 Å beneath it as cut"]}, "method": {"name": "r²SCAN+rVV10 on a slab, with HSE06 for the band edges that are marked so", "program": "dft", "known_error": "In our tests on ten faces, ionisation energies were on average 0.4 eV off in HSE06 and 0.8 in r²SCAN, and up to 1.1 and 1.7 too low (MgO), and seven faces' affinities 0.3 and 0.4 eV off on average, and up to 0.9 and 1.2; the surface energy is untested."}, "notes": ["The cut leaves half of one plane on each side, and a face that ends in a whole plane can have very different values.", "The cut breaks 5.3 Cu–Te (2.57 to 2.59 Å), 4.0 Mg–Te (2.78 to 2.82 Å) and 1.3 Mg–S (2.48 Å) bonds per nm², for the two new faces together.", "The slab's two sides differ, so its energy and stress are their means, and any pair of numbers is in the order of the terminations.", "The slab is bare and stoichiometric. A learned potential (PET-OMat) chose its cut and starting positions, from which r²SCAN+rVV10 relaxed it, with its middle held. A reconstruction may have been missed.", "The values leave out spin–orbit coupling.", "The remaining notes are on the crystal's structure and ground state.", "r²SCAN+rVV10 puts Cu's and Ag's filled d levels too high, so such a compound's gap is typically 0.6 to 1.1 eV too narrow, and can close."], "caution": "Some of these results are doubtful; see the notes after them.", "structure": {"cell": {"a": 8.384, "b": 8.391, "c": 6.968, "beta": 125.8}, "sites": [["Cu", "4b", 0, 0.225, 0], ["Mg", "2a", 0.4545, 0, 0.4455], ["Si", "2a", 0.0048, 0, 0.4664], ["Te", "2a", 0.6314, 0, 0.2041], ["Te", "4b", 0.1253, 0.2365, 0.7413], ["S", "2a", 0.0916, 0, 0.2256]], "relaxed_in": "r²SCAN+rVV10", "starting_structure": "a calculated one from the Open Quantum Materials Database", "slab": {"atoms": 64, "thickness_A": 21.1, "surface_cell": {"a": 6.97, "b": 11.0, "gamma": 100.8}}}, "values": {"mean_surface_energy_J_per_m2": 0.52, "ionisation_energy_eV": [5.35, 4.94], "electron_affinity_eV": [4.17, 3.76], "ionisation_energy_hse06_eV": [5.79, 5.37], "electron_affinity_hse06_eV": [4.07, 3.65], "mean_tensile_surface_stress_averaged_over_directions_N_per_m": 0.4, "outer_atoms_move_out_from_slab_middle_A": [{"Mg": -1.81}, {"Mg": -1.96}]}, "ground_state": {"method": "r²SCAN+rVV10", "program": "dft", "energy_above_hull_meV_per_atom": 87, "magnetic_order": "none"}, "notes_on_the_results": {"notes": ["Relaxing moves Mg atoms by up to 2.6 Å, so the values are of a face that has rearranged, and may no longer end as it was cut."]}, "run_times": {"this_property": ["The learned potential PET-OMat, first guess at the structure, which DFT may not use (8 atoms): 10 s on 4 vCPUs (Intel Xeon).", "The learned potential PET-OMat, screening and relaxations of candidate slabs, 3 runs (at most 128 atoms): from 64 s (1 face) to 3.0 min (13 faces) on 16 vCPUs, summing to 5.2 min.", "r²SCAN+rVV10 single point, 18 runs: from 6 s (24 atoms, 9 k-points, cell with vacuum) to 5.9 min (64 atoms, 40 k-points, cell with vacuum) on 16 vCPUs, summing to 21 min.", "r²SCAN+rVV10 single point, 4 runs: from 16 s (8 atoms, 60 k-points) to 32 s (16 atoms, 40 k-points) on 4 vCPUs (Intel Xeon), summing to 97 s.", "r²SCAN+rVV10 single point, 2 runs: 10 s (8 atoms, 80 k-points) and 15 s (16 atoms, 30 k-points) on 4 vCPUs (AMD EPYC).", "r²SCAN+rVV10 single point (24 atoms, 16 k-points, cell with vacuum): 18 s on 16 vCPUs (AMD EPYC).", "r²SCAN+rVV10 single point (48 atoms, 6 k-points, cell with vacuum): 4 s on one H100 GPU.", "r²SCAN+rVV10 relaxation in a fixed cell (24 atoms, 9 k-points, cell with vacuum, 6 steps): 54 s on 4 vCPUs (AMD EPYC 9R45).", "r²SCAN+rVV10 relaxation in a fixed cell (48 atoms, 6 k-points, cell with vacuum, 6 steps): 6 s on one H100 GPU.", "r²SCAN+rVV10 relaxation in a fixed cell, 6 runs (cell with vacuum): from 19 s (24 atoms, 9 k-points, 8 steps) to 2.2 min (64 atoms, 6 k-points, 6 steps) on 16 vCPUs, summing to 7.5 min.", "r²SCAN+rVV10 single point with band energies, 4 runs (cell with vacuum): from 40 s (32 atoms, 16 k-points, bands at 38 k-points) to 4.4 min (64 atoms, 6 k-points, bands at 17 k-points) on 16 vCPUs, summing to 9.7 min.", "r²SCAN+rVV10 single point with band energies, 2 runs (8 atoms, bands at 1 k-point): 9 s (32 k-points) and 14 s (75 k-points) on 4 vCPUs (Intel Xeon).", "HSE06 single point with band energies (8 atoms, 75 k-points, bands at 5 k-points): 39 s on 16 vCPUs (AMD EPYC).", "HSE06 single point, 4 runs (cell with vacuum): from 45 s (24 atoms, 6 k-points) to 2.7 min (48 atoms, 4 k-points) on 16 vCPUs, summing to 5.5 min.", "Together these used 14 vCPU-hours and 10 s of an H100.", "These runs were for 5 cuts of its faces together."]}}